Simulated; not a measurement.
{"formula": "Ta6CoGa2", "space_group": "P-62m", "property": "electric field gradients and quadrupole couplings", "method": {"name": "r²SCAN", "program": "dft", "known_error": "In our tests on 74 crystals, 83 quadrupole couplings of various elements lay typically 10% from the measured ones, and within 25% four times in five, though small ones can be far off."}, "notes": ["The gradients are for atoms at rest. Vzz is the tensor's principal value of largest size. A coupling is the size of eQVzz/h, for the isotope's tabulated quadrupole moment Q (Stone, IAEA, INDC(NDS)-0833, 2021). A site's number counts its element's sites in the structure's order.", "Spin–orbit coupling is left out, which can move the gradients at and beside Ta. In our tests it moved some heavy elements' by next to nothing, and Bi's in Bi₂Se₃ by over half.", "The remaining notes are on the crystal's structure and ground state.", "r²SCAN puts the magnetic metals Cr, Fe and Co too low in energy beside many of their compounds, so one that has been made can seem unstable, most of all where that element is among its competing phases."], "caution": "Some of these results are doubtful; see the notes after them.", "structure": {"cell": {"a": 7.136, "c": 3.351}, "sites": [["Ta", "3f", 0.4072, 0, 0], ["Ta", "3g", 0.7483, 0, 0.5], ["Co", "1a", 0, 0, 0], ["Ga", "2d", "1/3", "2/3", 0.5]], "relaxed_in": "r²SCAN", "starting_structure": "a calculated one from the Open Quantum Materials Database"}, "values": {"sites": {"Ta1": {"Vzz_1e21_V_per_m2": 20.9, "asymmetry": 0.1, "isotope": "181Ta", "quadrupole_coupling_size_MHz": 1599, "highest_NQR_line_MHz": 342}, "Ta2": {"Vzz_1e21_V_per_m2": 7.48, "asymmetry": 0.27, "isotope": "181Ta", "quadrupole_coupling_size_MHz": 574, "highest_NQR_line_MHz": 122}, "Co": {"Vzz_1e21_V_per_m2": 4.16, "asymmetry": 0.0, "isotope": "59Co", "quadrupole_coupling_size_MHz": 42.2, "highest_NQR_line_MHz": 9.05}, "Ga": {"Vzz_1e21_V_per_m2": 5.39, "asymmetry": 0.0, "Vzz_axis": "along c", "isotope": "69Ga", "quadrupole_coupling_size_MHz": 22.3, "highest_NQR_line_MHz": 11.1}}}, "ground_state": {"method": "r²SCAN", "program": "dft", "energy_above_hull_meV_per_atom": 22, "magnetic_order": "none"}, "notes_on_the_results": {"notes": ["By Löwdin's projections, Ga's p orbital along the axis of Vzz holds 0.82 electrons, and the two across it 0.95 each on average. These counts move charge from anions to cations, so they compare only between sites with like neighbours, and to about 0.03 electron. In our tests an imbalance of under 0.2 electron followed the gradient poorly.", "At Ta1, Ta2 and Co, a coarser mesh of k-points may change the gradient by up to a quarter, or by 0.04 × 10²¹ V/m² where it is small."]}, "run_times": {"this_property": ["r²SCAN single point with electric field gradients (9 atoms, 3,456 k-points): 18 s on 16 vCPUs (AMD EPYC).", "r²SCAN single point with electric field gradients (9 atoms, 1,539 k-points): 30 s on 4 vCPUs (AMD EPYC).", "r²SCAN single point (9 atoms, 735 k-points): 23 s on 4 vCPUs (AMD EPYC).", "Together these used 8.3 vCPU-minutes."]}}